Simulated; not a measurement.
{"formula": "Ag2GaAlO4", "space_group": "P-3m1", "property": "vacancy", "of": {"defect": "Al vacancy", "charge": 0}, "method": {"name": "r²SCAN supercell, relaxed in a fixed cell", "program": "dft", "known_error": "In 25 pure metals the vacancy's energy was 0.3 eV from the measured one on average and up to 1.1 eV off, and five vacancies other than O's in compounds with a gap were 0.2 to 1.1 eV too low; no alloy or metallic compound was checked, and of magnetic compounds only two oxides, whose O vacancies were 0.3 and 0.9 eV too high."}, "notes": ["It is in a supercell of 96 atoms that repeats every 10.2 Å.", "In the compound the chemical potential of Al is at most its element's, and wherever it is lower, the vacancy costs less by as much.", "Only the neutral defect was calculated, though in a crystal with a gap a charged one may cost less.", "The remaining notes are on the crystal's structure and ground state.", "r²SCAN puts Cu's and Ag's filled d levels too high, so such a compound's gap is typically 0.8 to 1.5 eV too narrow, and can close."], "caution": "Some of these results are doubtful; see the notes after them.", "values": {"formation_energy_with_its_atom_put_in_its_element_eV": 11.52, "the_same_with_no_atom_moved_eV": 12.91, "element_as": "fcc Al (space group Fm-3m)", "change_of_net_moment_muB": 3.0}, "structure": {"cell": {"a": 2.931, "c": 12.349}, "sites": [["Ag", "2d", "1/3", "2/3", 0.253], ["Ga", "1a", 0, 0, 0], ["Al", "1b", 0, 0, 0.5], ["O", "2d", "1/3", "2/3", 0.0827], ["O", "2d", "1/3", "2/3", 0.4238]], "relaxed_in": "r²SCAN", "starting_structure": "a calculated one from the Open Quantum Materials Database"}, "ground_state": {"method": "r²SCAN", "program": "dft", "energy_above_hull_meV_per_atom": 8, "magnetic_order": "none"}, "notes_on_the_results": {"notes": ["Relaxing moves the nearest atoms: 6 O by 0.23 Å outwards.", "The crystal's gap in r²SCAN is 1.49 eV, and the vacancy leaves 1.1 electrons in it, about 0.2 eV above the valence band, and 3.0 empty states about 0.3 eV above the valence band. Further filled levels lie up to about 0.1 eV above the valence band.", "Many real oxides, nitrides and halides trap a hole on one or two anions beside a cation's vacancy, and a functional without exact exchange tends to spread it. So such a vacancy's empty levels may lie much deeper in the gap, and nothing here shows that it is a shallow acceptor.", "A learned potential (PET-OMat) gave DFT its first guess, and found no other low minimum by pushing the atoms around this vacancy. Four further starting structures for DFT had a new bond between two of the vacancy's anions, or one anion moved into the empty site. Those gave no clearly lower form. Also relaxed: the same site from a starting structure with bonded anions, 1.51 eV higher (its largest move is O's 0.78 Å and its shortest new contact is O–O at 1.50 Å)."]}, "run_times": {"this_property": ["The learned potential PET-OMat, relaxations of a supercell with a vacancy (95 atoms, 1 defect position): 49 s on 16 vCPUs (AMD EPYC).", "r²SCAN relaxation in a fixed cell, 10 runs (2×2×2 k-mesh): from 17 s (96 atoms, 4 steps) to 2.5 min (95 atoms, 14 steps) on 16 vCPUs (AMD EPYC), summing to 10 min.", "r²SCAN single point, 20 runs (95 atoms, spin-polarised): from 23 s to 1.7 min (both of those: 2×2×2 k-mesh) on 16 vCPUs, summing to 20 min.", "r²SCAN single point, 2 runs (8 atoms): 4 s (96 k-points) and 5 s (324 k-points) on 4 vCPUs (AMD EPYC 9R45).", "Together these used 8.3 vCPU-hours.", "Its runs, timed or not, include those on the perfect crystal, but not any shared ones behind its element's energy."]}}